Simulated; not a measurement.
{"formula": "C16H15", "space_group": "P-1", "property": "Bader charges", "method": {"name": "r²SCAN+rVV10, with Bader's analysis of the density", "program": "our DFT code", "known_error": "In our tests on over 100 crystals, our DFT code's and VASP's mean charges of an element differed by 0.01 e in the median, and by about 0.3 e at most, in perchlorates, where our DFT code's match a calculation with all the electrons."}, "notes": ["Sites are numbered by element in the order of the structure's list, and are given only where an element's atoms differ by 0.05 e or more.", "A Bader charge is not an oxidation state: in a salt it's usually smaller, and in an alloy it also counts how the atoms share the space.", "Our own script averages the atoms' charges, and gives any maximum of the density on a bond between two like atoms of a non-metal or metalloid to those atoms."], "caution": "The crystal's structure or ground state is in some doubt; see the notes after the results.", "values": {"mean_charges_e": {"C": -0.02, "H": 0.02}, "charges_of_unlike_sites_e": {"C1": 0.0, "C2": -0.05, "C3": 0.0, "C4": -0.05, "C5": -0.06, "C6": 0.02, "C7": -0.02, "C8": -0.05, "C9": 0.0, "C10": 0.01, "C11": -0.02, "C12": 0.01, "C13": -0.02, "C14": -0.04, "C15": -0.04, "C16": -0.02}, "mean_basin_volumes_Å3": {"C": 9.8, "H": 7.2}}, "structure": {"cell": {"a": 8.011, "b": 8.686, "c": 9.062, "alpha": 118.63, "beta": 92.65, "gamma": 101.54}, "sites": [["C", "2i", 0.0553, 0.4068, 0.1648], ["C", "2i", 0.0567, 0.8883, 0.1677], ["C", "2i", 0.0793, 0.2587, 0.8603], ["C", "2i", 0.0814, 0.7432, 0.8713], ["C", "2i", 0.1094, 0.5602, 0.3291], ["C", "2i", 0.1352, 0.8915, 0.035], ["C", "2i", 0.1366, 0.4073, 0.0288], ["C", "2i", 0.1559, 0.2681, 0.7267], ["C", "2i", 0.2426, 0.7081, 0.3618], ["C", "2i", 0.2699, 0.5594, 0.0602], ["C", "2i", 0.2821, 0.0481, 0.0701], ["C", "2i", 0.2884, 0.4154, 0.7563], ["C", "2i", 0.2978, 0.8674, 0.5389], ["C", "2i", 0.3197, 0.708, 0.2275], ["C", "2i", 0.343, 0.5601, 0.9218], ["C", "2i", 0.3639, 0.4237, 0.6112], ["H", "2i", 0.0446, 0.5625, 0.4325], ["H", "2i", 0.0992, 0.0033, 0.2962], ["H", "2i", 0.111, 0.1553, 0.5976], ["H", "2i", 0.1433, 0.7437, 0.7674], ["H", "2i", 0.1895, 0.8883, 0.6089], ["H", "2i", 0.2632, 0.176, 0.1699], ["H", "2i", 0.2913, 0.4862, 0.559], ["H", "2i", 0.2956, 0.0595, 0.9561], ["H", "2i", 0.3528, 0.9919, 0.5371], ["H", "2i", 0.3602, 0.2886, 0.5067], ["H", "2i", 0.3962, 0.8478, 0.6121], ["H", "2i", 0.4043, 0.0312, 0.1122], ["H", "2i", 0.4222, 0.8235, 0.2506], ["H", "2i", 0.4475, 0.675, 0.9466], ["H", "2i", 0.4979, 0.5037, 0.6521]], "relaxed_in": "r²SCAN+rVV10", "starting_structure": "a measured one from the Crystallography Open Database"}, "ground_state": {"method": "r²SCAN+rVV10", "program": "our DFT code", "energy_above_hull_meV_per_atom": 110, "magnetic_order": "none"}, "notes_on_the_results": {"notes": ["The remaining notes are on the crystal's structure and ground state.", "The crystal's relaxation began in space group P1 with 62 atoms in the primitive cell, and ended within 0.03 Å of the higher symmetry of space group P-1.", "In our tests on crystals of molecules, so narrow a gap in r²SCAN+rVV10 was typically 25 to 40% narrower than HSE06's, which may itself be too narrow."]}, "run_times": {"this_property": ["Our DFT code, r²SCAN+rVV10 single point with Bader charges (62 atoms, 80 k-points): 41 s on 16 vCPUs (AMD EPYC)."]}}